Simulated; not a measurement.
{"formula": "IrS2", "space_group": "Pnma", "property": "relaxed structure and ground state", "method": {"name": "r²SCANh", "program": "dft", "in_general": "The crystal is relaxed with density functional theory in a plane-wave PAW code, using r²SCANh, a hybrid of r²SCAN with a tenth of exact exchange, with spin. DFT starts from a learned potential's guess (PET-MAD or PET-OMat) where that lies near the starting structure, and from the starting structure too where the guess goes far. A few collinear magnetic orders are tried wherever a moment survives, and the relaxation keeps the starting symmetry unless such an order lowers it. All this is at 0 K, for perfectly ordered crystals, without zero-point energy, spin–orbit coupling, a Hubbard U or long-range dispersion forces. Here r²SCAN relaxes each crystal first and searches its magnetic orders. r²SCANh then relaxes it again on a coarser k-mesh, and its energy is corrected to the usual mesh by the change that r²SCAN shows between the two. That leaves an error of about 2 meV per atom in an insulator, and up to 20 in a metal. Where both functionals give a crystal no moments and a gap of over 0.15 eV, and r²SCAN shows that the coarser mesh displaces its structure, that is corrected in the same way."}, "structure": {"cell": {"a": 19.836, "b": 3.571, "c": 5.636}, "sites": [["Ir", "4c", 0.0773, 0.25, 0.0741], ["Ir", "4c", 0.3036, 0.25, 0.0572], ["S", "4c", 0.1238, 0.25, 0.4542], ["S", "4c", 0.2645, 0.25, 0.6752], ["S", "4c", 0.358, 0.25, 0.4379], ["S", "4c", 0.4913, 0.25, 0.723]], "relaxed_in": "r²SCANh", "starting_structure": "a measured one from the Crystallography Open Database", "before_relaxation": {"space_group": "Pnma", "cell": {"a": 19.791, "b": 3.567, "c": 5.624}, "sites": [["Ir", "4c", 0.0769, 0.25, 0.076], ["Ir", "4c", 0.3038, 0.25, 0.0599], ["S", "4c", 0.1247, 0.25, 0.4531], ["S", "4c", 0.2631, 0.25, 0.672], ["S", "4c", 0.3585, 0.25, 0.4388], ["S", "4c", 0.4908, 0.25, 0.727]]}}, "values": {"volume_Å3_per_atom": 16.63, "density_g_per_cm3": 8.53, "formation_energy_eV_per_atom": -0.567, "band_gap_eV": 1.23, "least_direct_gap_eV": 1.34, "magnetic_order": "none"}, "measured": ["Measured at an unlisted temperature: a = 19.791 Å, b = 3.567 Å and c = 5.624 Å (Jobic et al., Journal of Solid State Chemistry 89, 315, 1990; COD 1538595). The relaxed volume is 0.6% larger. In the measured cell, the relaxed fractional coordinates put every atom within 0.04 Å of its measured place."], "notes_on_the_results": {"notes": ["Relaxed IrS₂: space group Pnma, 24 atoms in the primitive cell, 16.63 Å³ per atom, 8.53 g/cm³", "Neighbours: Ir1 has 6 S (3 at 2.33, 1 at 2.39 and 2 at 2.40 Å) [IrS₆ octahedron, angles 81 to 100°]. Ir2 has 6 S at 2.29 to 2.40 Å [IrS₆ octahedron, angles 81 to 100°]. S1 has 3 Ir (1 at 2.33 and 2 at 2.37 Å). S2 has 1 S at 2.29 Å and 3 Ir (1 at 2.29 and 2 at 2.33 Å). S3 has 1 S at 2.29 Å and 3 Ir (2 at 2.33 and 1 at 2.40 Å). S4 has 3 Ir (1 at 2.39 and 2 at 2.40 Å). The shortest Ir–Ir distance is 3.57 Å.", "Formation energy: −0.567 eV per atom, from fcc Ir (space group Fm-3m) and orthorhombic S₈ (space group Fddd).", "Magnetism: no moments. No lower state with moments came from a search in r²SCAN, or from a start with high spins in r²SCANh.", "r²SCAN had relaxed the crystal to 16.83 Å³ per atom.", "Band gap (r²SCANh): 1.23 eV, indirect, from a point near k = (0.06, 0.16, 0.18) to a point near k = (0, 0, 0.1). At their nearest, the two edges' k-points lie 0.29 Å⁻¹ apart. The least direct gap is 1.34 eV, at Γ. On this structure r²SCAN's gap is 0.74 eV, and its least direct gap is 0.86 eV. Here k is in the reciprocal axes of the conventional cell."]}, "run_times": {"this_calculation": ["r²SCAN single point, 2 runs (24 atoms, 24 k-points): 12 s and 72 s (spin-polarised) on 4 vCPUs (Intel Xeon).", "r²SCAN single point, 3 runs (24 atoms): from 11 s to 16 s (both of those: 128 k-points) on 16 vCPUs, summing to 43 s.", "r²SCAN relaxation (24 atoms, 48 k-points, 10 steps): 75 s on 16 vCPUs (AMD EPYC).", "r²SCANh single point, 4 runs (24 atoms, 24 k-points): from 2.7 min to 5.5 min (spin-polarised) on 16 vCPUs, summing to 16 min.", "r²SCANh single point, 2 runs (24 atoms, 42 k-points): 52 to 56 s each on 32 vCPUs (AMD EPYC).", "PBEsol+U single point (24 atoms, 12 k-points, spin-polarised): 36 s on 4 vCPUs (Intel Xeon).", "r²SCANh relaxation (24 atoms, 24 k-points, 7 steps): 9.2 min on 16 vCPUs (AMD EPYC).", "r²SCAN single point with band energies, 3 runs (24 atoms, 56 k-points): from 14 s (bands at 15 k-points) to 27 s (bands at 83 k-points) on 16 vCPUs (Intel Xeon), summing to 56 s.", "r²SCANh single point with band energies (24 atoms, 42 k-points, bands at 5 k-points): 97 s on 32 vCPUs (AMD EPYC).", "Together these used 9.4 vCPU-hours."]}}